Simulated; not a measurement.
{"formula": "Sr3MnTiO7", "space_group": "I4mm", "property": "magnetic ground state among collinear orders", "method": {"name": "r²SCAN+U (U = 1.7 eV on Mn and 1.4 eV on Ti)", "program": "dft", "known_error": "On oxides and halides with a U in our tests, it told rightly whether a magnet has a net moment or is an antiferromagnet in 158 of 184, missed measured ordered moments by 0.3 μB on average, and gave an order to 10 of 11 that really have none. Its competing phases and elements may have used one too. Put on one zero, their energies agreed within 0.13 meV per atom in nine of ten, but about one magnetic run in fifty ended in another state."}, "notes": ["The moments are spins alone, and a site's is that within a sphere whose radius is about 0.4 of its atom's shortest bond.", "In our tests on oxides, the gap in r²SCAN with a U missed measured ones by 0.5 eV on average, and was about as often too wide as too narrow."], "caution": "Some of these results are doubtful; see the notes after them.", "structure": {"cell": {"a": 3.854, "c": 20.213}, "sites": [["Sr", "2a", 0, 0, 0], ["Sr", "2a", 0, 0, 0.1797], ["Sr", "2a", 0, 0, 0.3682], ["Mn", "2a", 0, 0, 0.5853], ["Ti", "2a", 0, 0, 0.7792], ["O", "2a", 0, 0, 0.4912], ["O", "2a", 0, 0, 0.6799], ["O", "2a", 0, 0, 0.8763], ["O", "4b", 0, 0.5, 0.0865], ["O", "4b", 0, 0.5, 0.2782]], "relaxed_in": "r²SCAN+U (U = 1.7 eV on Mn and 1.4 eV on Ti)", "starting_structure": "a calculated one, made by putting other elements into a structure from the Materials Project or the Crystallography Open Database and relaxing it with the learned potential PET-OMat"}, "values": {"magnetic_order": "antiferromagnetic", "kind_of_order_is_decided_in_this_method": true, "net_moment_μB_per_formula_unit": 0.0, "site_moments_μB": {"Mn": [2.57, -2.57]}, "list_of_orders": [{"order": "the ground state's order (spins opposed in all of the Mn–Mn pairs at 3.86 Å and half at 10.45 Å)", "energy_meV_per_magnetic_atom": -41}, {"order": "spins opposed in half of the Mn–Mn pairs at 3.86 Å and half at 10.45 Å", "energy_meV_per_magnetic_atom": -23}, {"order": "parallel spins", "energy_meV_per_magnetic_atom": 0}, {"order": "spins opposed in none of the Mn–Mn pairs at 3.86 Å and all at 10.45 Å", "energy_meV_per_magnetic_atom": 0.3}]}, "ground_state": {"method": "r²SCAN+U", "program": "dft", "energy_above_hull_meV_per_atom": 11}, "notes_on_the_results": {"notes": ["By their coarse meshes of k-points, the list's energies can be several meV off.", "Spins are opposed in all of the Mn–Mn pairs at 3.85 Å and in none at 5.45 Å. The spins form alternating (110) layers, 2.7 Å apart. The pairs that O bridges at over 140° are Mn–O–Mn at 3.85 Å (178°), all opposed.", "This is the lowest state found from nine collinear starts. The list's distances and energies, per Mn, are from rougher runs with fewer k-points, on the structure relaxed from parallel spins. With the two compared states relaxed and with the full k-points, this state lies 42 meV per Mn below parallel spins. The list leaves out the state without moments, which lies at +2863. In the list, the states at 0 and +0.3 are metals."]}}